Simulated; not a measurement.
{"formula": "VSbTe4", "space_group": "C2/m", "property": "magnetocrystalline anisotropy and orbital moments", "method": {"name": "r²SCAN with spin–orbit coupling, in the projected form, by second variation, summed by tetrahedra", "program": "dft", "known_error": "On 20 ferromagnetic metals in our tests, given their measured structures and orders, it had the measured easy direction for 16 and the anisotropy constant within a factor of two for 10, but another order can reverse its sign. r²SCAN has no unique form for spins that can tilt. On 60 random magnets with small cells, in the DFT code but with smearing, older PAW data and coarser k-meshes, the spin–orbit part in its multicollinear form, which we trust less, differed from the projected form's by a median of 21%, and had the other sign for 6. In the projected form, second variation came within 10% of self-consistent runs for 56 of the 58 of those that had both."}, "notes": ["The anisotropy is for 0 K, and includes the dipolar energy. We haven't tested the orbital moments against measurements.", "An element's sites are numbered as they come in the structure.", "The remaining notes are on the crystal's structure and ground state.", "r²SCAN+rVV10 can give a metal moments that are too large, or that the real one lacks, and can choose the wrong order."], "caution": "The crystal's structure or ground state is in some doubt; see the notes after the results.", "structure": {"cell": {"a": 13.264, "b": 3.783, "c": 7.26, "beta": 99.1}, "sites": [["V", "2a", 0, 0, 0], ["Sb", "2d", 0, 0.5, 0.5], ["Te", "4i", 0.1304, 0, 0.3342], ["Te", "4i", 0.3765, 0, 0.1233]], "relaxed_in": "r²SCAN+rVV10", "starting_structure": "a calculated one from the Alexandria database"}, "values": {"anisotropy_constant_MJ_per_m3": 1.83, "anisotropy_energy_meV_per_magnetic_atom": 2.1, "easy_axis": "[0.52 0 1]", "hard_axis": "[−0.59 0 1]", "direction_is_clear_of_the_k_point_error": true, "spin_magnetisation_T": 0.1, "orbital_moments_μB": {"spins along [0.52 0 1]": {"V": -0.025, "Te1": -0.005, "Te2": 0.014}, "spins along b": {"V": -0.036, "Te1": -0.008, "Te2": 0.014}}}, "ground_state": {"method": "r²SCAN+rVV10", "program": "dft", "energy_above_hull_meV_per_atom": 88, "magnetic_order": "ferromagnetic", "kind_of_order_is_decided_in_this_method": false}, "notes_on_the_results": {"notes": ["Spin–orbit coupling is added to the collinear state by second variation. In r²SCAN the spin moments within atomic spheres are V 1.78, Sb 0.03, Te1 −0.04, Te2 −0.14 μB.", "The easiest direction is [0.52 0 1]. Spins along b cost 2.05 meV per magnetic atom more, and along [−0.59 0 1], the hardest, 3.26. The barrier between the first two is K = 1.83 MJ/m³, to within about 0.07 from the k-points and how they are summed.", "In meV per magnetic atom, the energy along b less that along [0.52 0 1] is made of +1.92 from spin–orbit coupling in second variation with smearing, +0.14 from removing the smearing and −0.01 from the dipolar fields between the atoms (without a sample's shape). Half the change in each element's spin–orbit energy is V −0.03, Sb −0.04, Te +1.70. That splits what two elements cause together equally between them, and would add up to the first part if second order were exact.", "Orbital moments are means over a site's atoms, projected on orthogonalised (Löwdin) atomic orbitals, in second variation, and positive where parallel to the atom's spin.", "The anisotropy field 2|K|/M would be 47.5 T and the hardness 15.66, but no field, magnetic hardness or energy product is given as a value where μ₀M is under 0.2 T.", "The dipolar part is summed over the spin density of the run without spin–orbit coupling. It leaves out each atom's field on itself, taking an atom to be all the points that lie nearest to it.", "In its projected form, r²SCAN sees the spin density only along the direction that is being tested, so a tilt of the spins away from that direction has no exchange field.", "The finest k-mesh has 6,075 points. The directions' energies are summed on it by tetrahedra, which have no smearing but converge more slowly with the k-mesh. The density, the spin and orbital moments and the elements' shares have a Gaussian smearing of 0.1 eV. The PAW data and the cutoff, of 429 eV, are the defaults of the DFT code.", "The remaining notes are on the crystal's structure and ground state.", "The magnetic order is undecided, since the lowest states are too close to rank with confidence."]}, "run_times": {"this_property": ["r²SCAN single point (6 atoms, 225 k-points, spin-polarised): 14 s on 4 vCPUs (Intel Xeon).", "NumPy and SciPy, dipolar sum over the spin density: 3 s on 4 vCPUs (Intel Xeon).", "r²SCAN single point with force-theorem magnetic anisotropy, continued from the converged state, 2 runs (6 atoms, 225 k-points, spin-polarised): 2.4 min (1,800-point k-mesh for the non-self-consistent bands) and 5.2 min (6,075-point k-mesh for the non-self-consistent bands) on 4 vCPUs (Intel Xeon).", "Together these used 31 vCPU-minutes."]}}